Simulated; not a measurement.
{"formula": "CaYAg2Ga4", "space_group": "Amm2", "property": "relaxed structure and formation energy", "method": {"name": "r²SCAN", "program": "dft", "known_error": "On alloys and other crystals with few anions or none in our tests, it missed measured formation enthalpies by 0.05 eV per atom and volumes by 1.5% on average. Its competing phases and elements may have used any of our builds. Put on one zero, their energies agreed within 0.13 meV per atom in nine of ten, but about one magnetic run in fifty ended in another state."}, "notes": ["A learned potential took the relaxation's first steps, and DFT finished it. No distortion of lower symmetry was looked for, except any that an order of spins or orbitals brings, so the crystal may be unstable against one.", "The hull is built from a list of measured and predicted phases of these elements, in the same method. Most of those were relaxed by a learned potential and then loosely by DFT, which in a few left the potential's cell as it was.", "In our tests the cohesive energies of 22 transition metals missed by 0.4 eV per atom on average, and a compound carries its elements' errors in proportion.", "The states at the Fermi level are averaged over about 0.1 eV.", "A label such as Ag1 counts that element's sites, in the structure's order.", "The formation energy is relative to fcc Ca, hcp Y (ferromagnetic in r²SCAN, unlike the real metal; the moments lower that metal by about 40 meV per Y atom), fcc Ag and α-Ga.", "Our list of phases has no other structure of this formula, so none was compared."], "values": {"formation_energy_eV_per_atom": -0.467, "energy_above_hull_meV_per_atom": 48, "cohesive_energy_eV_per_atom": 3.38, "band_gap_eV": 0.0, "states_at_fermi_level_per_eV_per_atom": 0.27, "unenhanced_sommerfeld_coefficient_mJ_per_K2_per_mol_of_atoms": 0.64, "density_g_per_cm3": 6.61, "volume_Å3_per_atom": 19.59, "magnetic_order": "none", "dimensions_of_bonding": 3, "is_polar": true, "nearest_neighbours_Å": {"Ga–Ga": 2.56, "Ag–Ga": 2.74, "Y–Ga": 3.05, "Ca–Ag": 3.06}, "neighbours": {"Ca": "5 Ag (1 at 3.06, 2 at 3.11 and 2 at 3.50 Å) and 10 Ga (4 at 3.07, 2 at 3.26 and 4 at 3.42 Å)", "Y": "10 Ga (4 at 3.05, 2 at 3.21 and 4 at 3.44 Å) and 5 Ag (1 at 3.08, 2 at 3.10 and 2 at 3.49 Å)", "Ag1": "6 Ga at 2.76 Å, 3 Ca (1 at 3.06 and 2 at 3.11 Å) and 2 Y at 3.49 Å", "Ag2": "6 Ga (4 at 2.74 and 2 at 2.76 Å), 3 Y (1 at 3.08 and 2 at 3.10 Å) and 2 Ca at 3.50 Å", "Ga1": "2 Ga at 2.57 and 2.60 Å, 3 Ag at 2.76 Å, 2 Y at 3.05 Å and 3 Ca (1 at 3.26 and 2 at 3.42 Å)", "Ga2": "2 Ga at 2.56 and 2.57 Å, 3 Ag (2 at 2.74 and 1 at 2.76 Å), 2 Ca at 3.07 Å and 3 Y (1 at 3.21 and 2 at 3.44 Å)"}, "shortest_distances_of_other_pairs_Å": {"Ca–Y": 3.86}, "lowest_mixture_of_other_formulas": [{"formula": "CaGa2", "space_group": "P6_3/mmc", "share_of_atoms": 0.375, "formation_energy_eV_per_atom": -0.601, "structure_is_from": "the Materials Project"}, {"formula": "YGa2", "space_group": "P6/mmm", "share_of_atoms": 0.375, "formation_energy_eV_per_atom": -0.773, "structure_is_from": "the Materials Project"}, {"formula": "Ag", "share_of_atoms": 0.25}], "energy_above_that_mixture_meV_per_atom": 48}, "structure": {"cell": {"a": 6.636, "b": 4.552, "c": 10.376}, "sites": [["Ca", "2a", 0, 0, 0], ["Y", "2b", 0.5, 0, 0.1906], ["Ag", "2a", 0, 0, 0.2953], ["Ag", "2b", 0.5, 0, 0.8936], ["Ga", "4c", 0.196, 0, 0.7116], ["Ga", "4c", 0.3073, 0, 0.4748]], "relaxed_in": "r²SCAN", "before_relaxation": {"source": "a calculated one from the Open Quantum Materials Database", "space_group": "Amm2", "cell": {"a": 6.693, "b": 4.575, "c": 10.464}, "sites": [["Ca", "2a", 0, 0, 0], ["Y", "2b", 0.5, 0, 0.1869], ["Ag", "2a", 0, 0, 0.2931], ["Ag", "2b", 0.5, 0, 0.8919], ["Ga", "4c", 0.1978, 0, 0.7111], ["Ga", "4c", 0.3063, 0, 0.4718]]}}, "notes_on_the_results": {"notes": ["No lower state came from starting with parallel or opposed spins."]}, "run_times": {"relaxation_and_ground_state": ["The learned potential PET-MAD, first guess at the structure, which DFT may not use (8 atoms): 10 s on 4 vCPUs (AMD EPYC).", "r²SCAN single point, 8 runs (8 atoms): from 12 s (240 k-points, light settings) to 33 s (240 k-points, spin-polarised, light settings) on 4 vCPUs (AMD EPYC), summing to 2.8 min.", "r²SCAN single point, 4 runs (16 atoms, spin-polarised, light settings): from 16 s (120 k-points) to 28 s (150 k-points) on 16 vCPUs (AMD EPYC), summing to 89 s.", "r²SCAN relaxation (8 atoms, 240 k-points, 5 steps): 11 s on 16 vCPUs (AMD EPYC).", "r²SCAN single point with band energies (8 atoms, 300 k-points, bands at 262 k-points): 19 s on 16 vCPUs (AMD EPYC).", "Together these used 43 vCPU-minutes."]}}